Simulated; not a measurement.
{"series": "Ions by the loss of hmds from Al(hmds)X2, in the gas", "what_changes": "the ligand X", "about": "These values are gathered from the members' own records, and the series may have further members that aren't given here. A pair of members is compared in the methods that have both. The methods disagree on it if two put it in opposite orders, each by more than any stated margin, and it's otherwise too close to tell if one is within that margin. Signs are counted likewise. A percentage is null where the mean size is within the margin. Agreement between methods doesn't show that they're right.", "quantities": [{"quantity": "the threshold at 0 K of dissociative attachment, with the electron on what is lost, in eV", "methods_and_checks": ["A threshold is the least energy that an electron has to bring for the parts at rest, with no barrier or resonance calculated, and a negative one means that the step gives out energy. Single points in PySCF, in a triple-zeta basis with diffuse functions (quadruple zeta for CCSD(T)), on ωB97X-D3(BJ) structures, with a shared spin–orbit shift and, unless the value is vertical, zero-point energy. A member may never have been made. Each ion has the lowest form that any start reached. Other isomers weren't searched for, and may lie lower. Thresholds of attachment aren't checked against measurements."], "members": [{"member": "e⁻ + AlH2(hmds) → AlH2 + hmds⁻ (X = H)", "ωB97M-V": 2.25, "PBE0-D3(BJ)": 2.14, "r²SCAN-D4": 2.03, "B2GP-PLYP-D3(BJ)": 2.23}, {"member": "e⁻ + AlMe2(hmds) → AlMe2 + hmds⁻ (X = Me)", "ωB97M-V": 2.37, "PBE0-D3(BJ)": 2.25, "r²SCAN-D4": 2.14, "B2GP-PLYP-D3(BJ)": 2.32}, {"member": "e⁻ + AlCl2(hmds) → AlCl2 + hmds⁻ (X = Cl)", "ωB97M-V": 2.34, "PBE0-D3(BJ)": 2.26, "r²SCAN-D4": 2.12, "B2GP-PLYP-D3(BJ)": 2.32}], "agreement": {"margin": 0.05, "all methods": {"on_each_member's_sign": {"agree": 3, "disagree": 0}, "on_each_pair's_order": {"agree": 2, "disagree": 0, "too_close_to_tell": 1}}, "PBE0-D3(BJ) against ωB97M-V": {"on_each_member's_sign": {"agree": 3, "disagree": 0}, "on_each_pair's_order": {"agree": 2, "disagree": 0, "too_close_to_tell": 1}, "mean_difference": -0.103, "mean_absolute_difference_as_percent_of_the_mean_size": 4.5, "mean_absolute_difference_in_changes_between_members_as_percent_of_their_mean_size": 33.3}, "r²SCAN-D4 against ωB97M-V": {"on_each_member's_sign": {"agree": 3, "disagree": 0}, "on_each_pair's_order": {"agree": 2, "disagree": 0, "too_close_to_tell": 1}, "mean_difference": -0.223, "mean_absolute_difference_as_percent_of_the_mean_size": 9.6, "mean_absolute_difference_in_changes_between_members_as_percent_of_their_mean_size": 8.3}, "B2GP-PLYP-D3(BJ) against ωB97M-V": {"on_each_member's_sign": {"agree": 3, "disagree": 0}, "on_each_pair's_order": {"agree": 2, "disagree": 0, "too_close_to_tell": 1}, "mean_difference": -0.03, "mean_absolute_difference_as_percent_of_the_mean_size": 1.3, "mean_absolute_difference_in_changes_between_members_as_percent_of_their_mean_size": 25.0}}}, {"quantity": "the threshold at 0 K of dissociative ionisation, in eV", "methods_and_checks": ["A threshold is the least energy that an electron has to bring for the parts at rest, with no barrier or resonance calculated, and a negative one means that the step gives out energy. Single points in PySCF, in a triple-zeta basis with diffuse functions (quadruple zeta for CCSD(T)), on ωB97X-D3(BJ) structures, with a shared spin–orbit shift and, unless the value is vertical, zero-point energy. A member may never have been made. Each ion has the lowest form that any start reached. Other isomers weren't searched for, and may lie lower. The check that follows covers only the members that are marked as within it. On 16 measured thresholds of dissociative ionisation (of halomethanes, three hydrides and three carbonyls), ωB97M-V is off by a mean of 0.25 eV (2.1%), which passes the limit of 3% that was set beforehand, as do its trends."], "members": [{"member": "e⁻ + AlH2(hmds) → AlH2⁺ + hmds + 2 e⁻ (X = H)", "ωB97M-V": 11.82, "PBE0-D3(BJ)": 11.79, "r²SCAN-D4": 11.77, "B2GP-PLYP-D3(BJ)": 11.91}, {"member": "e⁻ + AlMe2(hmds) → AlMe2⁺ + hmds + 2 e⁻ (X = Me)", "ωB97M-V": 10.97, "PBE0-D3(BJ)": 10.89, "r²SCAN-D4": 10.85, "B2GP-PLYP-D3(BJ)": 11.05}, {"member": "e⁻ + AlCl2(hmds) → AlCl2⁺ + hmds + 2 e⁻ (X = Cl)", "ωB97M-V": 12.68, "PBE0-D3(BJ)": 12.64, "r²SCAN-D4": 12.52, "B2GP-PLYP-D3(BJ)": 12.75}], "agreement": {"margin": 0.05, "all methods": {"on_each_member's_sign": {"agree": 3, "disagree": 0}, "on_each_pair's_order": {"agree": 3, "disagree": 0}}, "PBE0-D3(BJ) against ωB97M-V": {"on_each_member's_sign": {"agree": 3, "disagree": 0}, "on_each_pair's_order": {"agree": 3, "disagree": 0}, "mean_difference": -0.05, "mean_absolute_difference_as_percent_of_the_mean_size": 0.4, "mean_absolute_difference_in_changes_between_members_as_percent_of_their_mean_size": 2.9}, "r²SCAN-D4 against ωB97M-V": {"on_each_member's_sign": {"agree": 3, "disagree": 0}, "on_each_pair's_order": {"agree": 3, "disagree": 0}, "mean_difference": -0.11, "mean_absolute_difference_as_percent_of_the_mean_size": 0.9, "mean_absolute_difference_in_changes_between_members_as_percent_of_their_mean_size": 6.4}, "B2GP-PLYP-D3(BJ) against ωB97M-V": {"on_each_member's_sign": {"agree": 3, "disagree": 0}, "on_each_pair's_order": {"agree": 3, "disagree": 0}, "mean_difference": 0.08, "mean_absolute_difference_as_percent_of_the_mean_size": 0.7, "mean_absolute_difference_in_changes_between_members_as_percent_of_their_mean_size": 1.2}}}, {"quantity": "the threshold at 0 K of dissociative attachment, with the electron on what remains, in eV", "methods_and_checks": ["A threshold is the least energy that an electron has to bring for the parts at rest, with no barrier or resonance calculated, and a negative one means that the step gives out energy. Single points in PySCF, in a triple-zeta basis with diffuse functions (quadruple zeta for CCSD(T)), on ωB97X-D3(BJ) structures, with a shared spin–orbit shift and, unless the value is vertical, zero-point energy. A member may never have been made. Each ion has the lowest form that any start reached. Other isomers weren't searched for, and may lie lower. Thresholds of attachment aren't checked against measurements."], "members": [{"member": "e⁻ + AlH2(hmds) → AlH2⁻ + hmds (X = H)", "ωB97M-V": 3.74, "PBE0-D3(BJ)": 3.58, "r²SCAN-D4": 3.55, "B2GP-PLYP-D3(BJ)": 3.93}, {"member": "e⁻ + AlMe2(hmds) → AlMe2⁻ + hmds (X = Me)", "ωB97M-V": 4.05, "PBE0-D3(BJ)": 3.92, "r²SCAN-D4": 3.87, "B2GP-PLYP-D3(BJ)": 4.15}, {"member": "e⁻ + AlCl2(hmds) → AlCl2⁻ + hmds (X = Cl)", "ωB97M-V": 2.52, "PBE0-D3(BJ)": 2.47, "r²SCAN-D4": 2.48, "B2GP-PLYP-D3(BJ)": 2.69}], "agreement": {"margin": 0.05, "all methods": {"on_each_member's_sign": {"agree": 3, "disagree": 0}, "on_each_pair's_order": {"agree": 3, "disagree": 0}}, "PBE0-D3(BJ) against ωB97M-V": {"on_each_member's_sign": {"agree": 3, "disagree": 0}, "on_each_pair's_order": {"agree": 3, "disagree": 0}, "mean_difference": -0.113, "mean_absolute_difference_as_percent_of_the_mean_size": 3.3, "mean_absolute_difference_in_changes_between_members_as_percent_of_their_mean_size": 7.2}, "r²SCAN-D4 against ωB97M-V": {"on_each_member's_sign": {"agree": 3, "disagree": 0}, "on_each_pair's_order": {"agree": 3, "disagree": 0}, "mean_difference": -0.137, "mean_absolute_difference_as_percent_of_the_mean_size": 4.0, "mean_absolute_difference_in_changes_between_members_as_percent_of_their_mean_size": 9.8}, "B2GP-PLYP-D3(BJ) against ωB97M-V": {"on_each_member's_sign": {"agree": 3, "disagree": 0}, "on_each_pair's_order": {"agree": 3, "disagree": 0}, "mean_difference": 0.153, "mean_absolute_difference_as_percent_of_the_mean_size": 4.5, "mean_absolute_difference_in_changes_between_members_as_percent_of_their_mean_size": 5.9}}}]}